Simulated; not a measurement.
{"formula": "Ca8Ga2Al", "space_group": "Immm", "property": "electric field gradients and quadrupole couplings", "method": {"name": "r²SCAN", "program": "dft", "known_error": "In our tests on 74 crystals, none a known magnet or with a U, 83 quadrupole couplings lay typically 10% from the measured ones, but small ones can be far off, and in four salts with nearly degenerate d orbitals Fe's Mössbauer splittings were mostly 1.6 to 3 times too large."}, "notes": ["The gradients are for atoms at rest. Vzz is the tensor's principal value of largest size. A coupling is the size of eQVzz/h, for the isotope's tabulated quadrupole moment Q (Stone, IAEA, INDC(NDS)-0833, 2021). A site's number counts its element's sites in the structure's order.", "The gradients are those of the magnetic state, whose order, uneven filling of the orbitals or slight distortion can give a site a gradient or an asymmetry that the structure's symmetry forbids. Where it makes a site's atoms differ, the largest is given. An NQR line leaves out the hyperfine field of that order, which would split it."], "caution": "Some of these results are doubtful; see the notes after them.", "values": {"sites": {"Ca1": {"Vzz_1e21_V_per_m2": -1.52, "asymmetry": 0.48, "isotope": "43Ca", "quadrupole_coupling_size_MHz": 1.5, "highest_NQR_line_MHz": 0.313}, "Ca2": {"Vzz_1e21_V_per_m2": 3.12, "asymmetry": 0.09, "isotope": "43Ca", "quadrupole_coupling_size_MHz": 3.07, "highest_NQR_line_MHz": 0.658}, "Ca3": {"Vzz_1e21_V_per_m2": 1.02, "asymmetry": 0.24, "isotope": "43Ca", "quadrupole_coupling_size_MHz": 1.0, "highest_NQR_line_MHz": 0.214}, "Ga": {"Vzz_1e21_V_per_m2": 3.41, "asymmetry": 0.98, "isotope": "69Ga", "quadrupole_coupling_size_MHz": 14.1, "highest_NQR_line_MHz": 8.09}, "Al": {"Vzz_1e21_V_per_m2": -0.5, "asymmetry": 0.58, "Vzz_axis": "along c", "isotope": "27Al", "quadrupole_coupling_size_MHz": 1.76, "highest_NQR_line_MHz": 0.498}}}, "structure": {"cell": {"a": 5.198, "b": 8.184, "c": 15.77}, "sites": [["Ca", "4g", 0, 0.3014, 0], ["Ca", "4i", 0, 0, 0.1501], ["Ca", "8l", 0, 0.2196, 0.3405], ["Ga", "4j", 0.5, 0, 0.3124], ["Al", "2b", 0, 0.5, 0.5]], "relaxed_in": "r²SCAN", "starting_structure": "a calculated one from the Alexandria database"}, "ground_state": {"method": "r²SCAN", "program": "dft", "energy_above_hull_meV_per_atom": 74, "magnetic_order": "ferromagnetic", "kind_of_order_is_decided_in_this_method": false}, "notes_on_the_results": {"notes": ["By Löwdin's projections, Al's p orbital along the axis of Vzz holds 1.03 electrons, and the two across it 1.02 each on average. These counts move charge from anions to cations, so they compare only between sites with like neighbours, and to about 0.03 electron. In our tests an imbalance of under 0.2 electron followed the gradient poorly.", "At Ca1, Ca2, Ca3 and Ga, a coarser mesh of k-points may change the gradient by up to a quarter, or by 0.04 × 10²¹ V/m² where it is small.", "Where the asymmetry is near 1, Vzz's sign and axis say little.", "The remaining notes are on the crystal's structure and ground state.", "Another structure of this formula, one from Alexandria in space group C2/m, lies 67 meV per atom below the crystal.", "The magnetic order is undecided, since the lowest states are too close to rank with confidence. DFT often gives a metal weak moments that the real one lacks, so this one's may not be real."]}, "run_times": {"this_property": ["r²SCAN single point with electric field gradients, 2 runs (11 atoms, spin-polarised): 30 s (540 k-points) and 42 s (300 k-points) on 16 vCPUs.", "r²SCAN single point (11 atoms, 300 k-points, spin-polarised): 48 s on 16 vCPUs (Intel Xeon).", "Together these used 32 vCPU-minutes."]}}